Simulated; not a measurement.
{"guest": "C", "face": "Rh(211)", "about": "C on the face and between the atoms under it. That bears on whether it gathers at the face of a growing film of Rh, or is buried in it. The face was cut from the crystal with a = 3.81 Å. It has (111) terraces three atoms wide, between (100) steps. In r²SCAN+rVV10 a thinner clean slab has a lower magnetic state, which isn't used.", "coverage": "1 C atom in the cell, or 1.4 on each nm²", "method": "Plane-wave PAW DFT in VASP 6.6.1, with its usual datasets at 450 eV. rev-vdW-DF2 made the structures, from the proposals of the learned potential PET-MAD. RPBE, BEEF-vdW and r²SCAN+rVV10 are single points on those, with all lengths scaled to each one's own lattice. The face is an ideal one, in a small cell with no other defect, and energies are electronic unless they say otherwise. The slab is Rh56, 10.0 Å thick with its lowest 16 atoms held, in a cell of 0.71 nm² by 23.6 Å. Its k-mesh is 3×3 for structures and 4×4 shifted for energies, which are extrapolated from a Gaussian smearing of 0.2 eV, and have a dipole correction. The slab's runs have no spin, and each state was tested for a magnet from one start in rev-vdW-DF2. Against rev-vdW-DF2's, lengths are +1.2% in RPBE, +1.2% in BEEF-vdW, -0.3% in r²SCAN+rVV10. A depth is measured from the surface that a ball of radius 4 Å traces as it rolls over the film's nuclei. An atom is on the face where that is negative, shallow down to 2.15 Å, and deep from there to 4.3 Å.", "search": "PET-MAD relaxed 224 starts of the atom, on the face and under it, and found 25 minima that leave the other atoms on their sites. DFT relaxed the lowest few of each zone. A zone's state is the lowest that ended there. Any structure in which whole planes of the film had slid was set aside, even if lower, since these values are for the unfaulted film. PET-MAD then tried 68 bands between near minima, and 48 pushes of the atom. A top is the highest saddle that DFT converged on the lowest route that was found between two states, and was followed down on both sides. A route may begin at any site on the face whose depth is less than −0.8 Å, since moves along the face are taken to be easier. A lower state or route may exist, and a hop this near the face needn't have the bulk's barrier.", "known_errors": ["Our check against measurements, mostly quoted ones, had only lone atoms in pure metals, with no halogen and only two on a lattice site. It added the interstitials' zero-point energies. For the deepest H's energy against the enthalpy of solution in the bulk, in 14 cases (H), rev-vdW-DF2 was off by a mean 0.11 eV (24% of their mean size), and by 21% in the changes between them, which met our mark. The first figure is 42% in RPBE, 52% in BEEF-vdW and 23% in r²SCAN+rVV10. For the face's state against the deepest, beside the enthalpy of segregation, in 15 cases (C, S, Si and H), rev-vdW-DF2 was off by a mean 0.29 eV (23% of their mean size), and by 56% in the changes between them, which missed our mark. The first figure is 25% in RPBE, 25% in BEEF-vdW and 30% in r²SCAN+rVV10. Those on a lattice site were off by 0.70 eV (50%) and 0.75 eV (79%), against measurements that we had marked beforehand as weak.", "For the barriers against measured ones, most of which are of diffusion in the bulk and were set beside the inner hop's, in 15 cases (C, H, N and O), rev-vdW-DF2 was off by a mean 0.24 eV (18% of their mean size), and by 34% in the changes between them, which missed our mark. The first figure is 17% in RPBE, 19% in BEEF-vdW and 19% in r²SCAN+rVV10.", "In random samples, the differences between a case's states and tops moved by a mean 0.01 eV (1% of their mean size) and at most 0.10 eV, in 174 cases, with two more k-points each way in rev-vdW-DF2. Lone atoms' formation energies then moved by a mean 0.01 eV (1% of their mean size) and at most 0.14 eV, in 171 cases. The Bader charges' grid wasn't tested.", "Our DFT code, a second code with its own datasets, differed on the energies between states and tops by a mean 0.02 eV (1% of their mean size) and at most 0.14 eV, in 122 cases, and in r²SCAN+rVV10 by a mean 0.02 eV (1% of their mean size) and at most 0.15 eV, in 122 cases. It didn't repeat the formation energies.", "On lattice sites, a larger slab moved those differences in rev-vdW-DF2 by a mean 0.11 eV (13% of their mean size) and at most 0.53 eV, in 18 cases, and the formation energies by a mean 0.09 eV (5% of their mean size) and at most 0.59 eV, in 20 cases.", "Between the atoms, a larger slab moved those differences in rev-vdW-DF2 by a mean 0.08 eV (4% of their mean size) and at most 0.37 eV, in 9 cases, and the formation energies by a mean 0.05 eV (4% of their mean size) and at most 0.20 eV, in 9 cases.", "With three times the starts, on the same potential, 1 of 119 states and 1 of 15 tops were new or over 0.05 eV lower."], "states": {"on the face": {"formation_energy_eV": {"from": "CH4 less 2 H2, in the gas", "rev-vdW-DF2": 0.9, "RPBE": 1.23, "BEEF-vdW": 1.09, "r²SCAN+rVV10": 1.01, "range": "0.33 eV, 31% of their mean size", "signs": "agree"}, "in_rev-vdW-DF2": {"depth_Å": -0.37, "height_over_the_clean_face's_outermost_atoms_Å": -0.49, "nearest_neighbours_Å": {"Rh": [1.96, 1.96, 2.0, 2.0, 2.08]}, "bader_charge_e": -0.48, "largest_move_of_a_film_atom_Å": 0.17, "strain_energy_of_the_film_without_its_guests_on_the_structures_mesh_eV": 0.34, "wavenumbers_cm-1": "330 565 570", "it_and_its_neighbours_Å": "C 0.00 0.00 -0.49; Rh -1.82 -0.36 0.14; Rh -0.01 1.86 0.14; Rh 1.77 0.35 -1.37; Rh 0.01 -1.80 -1.37; Rh -0.86 0.71 -2.25"}}, "shallow": {"formation_energy_eV": {"from": "CH4 less 2 H2, in the gas", "rev-vdW-DF2": 1.59, "RPBE": 1.9, "BEEF-vdW": 1.71, "r²SCAN+rVV10": 1.77, "range": "0.31 eV, 18% of their mean size", "signs": "agree"}, "energy_over_that_on_the_face_eV": {"rev-vdW-DF2": 0.69, "RPBE": 0.68, "BEEF-vdW": 0.62, "r²SCAN+rVV10": 0.76, "range": "0.14 eV, 20% of their mean size", "signs": "agree"}, "in_rev-vdW-DF2": {"depth_Å": 1.05, "height_over_the_clean_face's_outermost_atoms_Å": -2.04, "nearest_neighbours_Å": {"Rh": [1.97, 1.98, 1.98, 2.04, 2.04, 2.08]}, "bader_charge_e": -0.5, "largest_move_of_a_film_atom_Å": 0.25, "strain_energy_of_the_film_without_its_guests_on_the_structures_mesh_eV": 0.64, "wavenumbers_cm-1": "498 540 550", "it_and_its_neighbours_Å": "C 0.00 0.00 -2.04; Rh 0.94 -0.77 -0.49; Rh -1.77 -0.40 -1.25; Rh 0.04 1.82 -1.25; Rh 0.01 -1.80 -3.00; Rh 1.77 0.35 -3.00; Rh -0.87 0.71 -3.79"}}, "deep": {"formation_energy_eV": {"from": "CH4 less 2 H2, in the gas", "rev-vdW-DF2": 2.03, "RPBE": 2.3, "BEEF-vdW": 2.09, "r²SCAN+rVV10": 2.24, "range": "0.27 eV, 12% of their mean size", "signs": "agree"}, "energy_over_that_on_the_face_eV": {"rev-vdW-DF2": 1.13, "RPBE": 1.07, "BEEF-vdW": 1.01, "r²SCAN+rVV10": 1.23, "range": "0.22 eV, 20% of their mean size", "signs": "agree"}, "in_rev-vdW-DF2": {"depth_Å": 3.14, "height_over_the_clean_face's_outermost_atoms_Å": -3.72, "nearest_neighbours_Å": {"Rh": [2.0, 2.0, 2.0, 2.01, 2.01, 2.01]}, "bader_charge_e": -0.51, "largest_move_of_a_film_atom_Å": 0.14, "strain_energy_of_the_film_without_its_guests_on_the_structures_mesh_eV": 0.57, "wavenumbers_cm-1": "569 573 574", "it_and_its_neighbours_Å": "C 0.00 0.00 -3.72; Rh -0.01 1.82 -2.91; Rh -1.79 -0.36 -2.91; Rh 0.91 -0.74 -2.11; Rh 0.00 -1.82 -4.56; Rh 1.79 0.37 -4.56; Rh -0.89 0.73 -5.37"}}}, "barriers": {"rates": "By transition-state theory for one atom, at kT/h over the highest in free energy of the top and the two states, with no tunnelling or count of equivalent paths. Only that atom vibrates, harmonically and as in rev-vdW-DF2, with modes under 50 cm⁻¹ raised to that. At a top it has the two modes across its own motion.", "°C": [200, 300, 400], "from the face to the shallow state": {"route": "PET-MAD's route has 1 saddle.", "inward": {"barrier_eV": {"rev-vdW-DF2": 1.54, "RPBE": 1.41, "BEEF-vdW": 1.38, "r²SCAN+rVV10": 1.55, "range": "0.17 eV, 12% of their mean size"}, "rev-vdW-DF2_zero_point_change_to_the_top_eV": 0.0, "rev-vdW-DF2_prefactor_at_300_°C_per_s": "5.7e+12", "log10_rate_constant_per_s": {"rev-vdW-DF2": [-3.6, -0.7, 1.3], "RPBE": [-2.3, 0.3, 2.2], "BEEF-vdW": [-1.9, 0.7, 2.5], "r²SCAN+rVV10": [-3.7, -0.8, 1.2], "range": [1.8, 1.5, 1.3]}}, "outward": {"barrier_eV": {"rev-vdW-DF2": 0.85, "RPBE": 0.74, "BEEF-vdW": 0.75, "r²SCAN+rVV10": 0.79, "range": "0.11 eV, 14% of their mean size"}, "rev-vdW-DF2_zero_point_change_to_the_top_eV": -0.01, "rev-vdW-DF2_prefactor_at_300_°C_per_s": "7.0e+12", "log10_rate_constant_per_s": {"rev-vdW-DF2": [3.9, 5.5, 6.6], "RPBE": [5.1, 6.4, 7.4], "BEEF-vdW": [4.9, 6.3, 7.3], "r²SCAN+rVV10": [4.5, 6.0, 7.1], "range": [1.2, 0.9, 0.8]}}, "top_in_rev-vdW-DF2": {"depth_Å": 0.04, "height_over_the_clean_face's_outermost_atoms_Å": -1.06, "nearest_neighbours_Å": {"Rh": [1.82, 1.87, 1.87]}, "bader_charge_e": -0.38, "largest_move_of_a_film_atom_Å": 0.7, "strain_energy_of_the_film_without_its_guests_on_the_structures_mesh_eV": 1.35, "wavenumbers_cm-1": "591 830", "it_and_its_neighbours_Å": "C 0.00 0.00 -1.06; Rh 1.26 -1.03 -0.25; Rh -1.80 -0.40 -1.38; Rh 0.04 1.84 -1.38"}, "minima_on_its_two_sides_in_rev-vdW-DF2": {"outer": {"is": "on the face", "depth_Å": -0.37, "eV_against_the_top_on_the_structures_mesh": -1.56}, "inner": {"is": "shallow", "depth_Å": 1.05, "eV_against_the_top_on_the_structures_mesh": -0.88}}}, "from the shallow state to the deep state": {"route": "PET-MAD's route has 4 saddles, of which DFT tried the highest 2. DFT tried the tops of 3 routes.", "inward": {"barrier_eV": {"rev-vdW-DF2": 2.06, "RPBE": 1.88, "BEEF-vdW": 1.85, "r²SCAN+rVV10": 2.09, "range": "0.24 eV, 12% of their mean size"}, "rev-vdW-DF2_zero_point_change_to_the_top_eV": 0.0, "rev-vdW-DF2_prefactor_at_300_°C_per_s": "6.4e+12", "log10_rate_constant_per_s": {"rev-vdW-DF2": [-9.1, -5.3, -2.6], "RPBE": [-7.3, -3.7, -1.3], "BEEF-vdW": [-6.9, -3.5, -1.0], "r²SCAN+rVV10": [-9.5, -5.6, -2.8], "range": [2.6, 2.1, 1.8]}}, "outward": {"barrier_eV": {"rev-vdW-DF2": 1.62, "RPBE": 1.49, "BEEF-vdW": 1.47, "r²SCAN+rVV10": 1.62, "range": "0.15 eV, 10% of their mean size"}, "rev-vdW-DF2_zero_point_change_to_the_top_eV": -0.01, "rev-vdW-DF2_prefactor_at_300_°C_per_s": "7.2e+12", "log10_rate_constant_per_s": {"rev-vdW-DF2": [-4.3, -1.3, 0.8], "RPBE": [-2.9, -0.2, 1.8], "BEEF-vdW": [-2.7, 0.0, 1.9], "r²SCAN+rVV10": [-4.3, -1.3, 0.8], "range": [1.6, 1.3, 1.1]}}, "top_in_rev-vdW-DF2": {"depth_Å": 2.46, "height_over_the_clean_face's_outermost_atoms_Å": -2.97, "nearest_neighbours_Å": {"Rh": [1.83, 1.84, 1.84]}, "bader_charge_e": -0.38, "largest_move_of_a_film_atom_Å": 0.32, "strain_energy_of_the_film_without_its_guests_on_the_structures_mesh_eV": 1.42, "wavenumbers_cm-1": "749 819", "it_and_its_neighbours_Å": "C 0.00 0.00 -2.97; Rh -0.10 0.08 -4.80; Rh -1.04 -1.15 -1.99; Rh 0.92 1.25 -1.99"}, "minima_on_its_two_sides_in_rev-vdW-DF2": {"outer": {"is": "shallow", "depth_Å": 1.9, "eV_against_the_top_on_the_structures_mesh": -1.75}, "inner": {"is": "deep", "depth_Å": 2.48, "eV_against_the_top_on_the_structures_mesh": -0.37}}}}, "run_times": ["rev-vdW-DF2 single points on a crystal at several volumes in VASP (1 atoms): 361 s on 16 vCPUs (AMD EPYC).", "RPBE single points on a crystal at several volumes in VASP (1 atoms): 28 s on 16 vCPUs (Intel Xeon).", "BEEF-vdW single points on a crystal at several volumes in VASP (1 atoms): 242 s on 16 vCPUs (Intel Xeon).", "r²SCAN+rVV10 single points on a crystal at several volumes in VASP (1 atoms): 82 s on 16 vCPUs (AMD EPYC).", "a search with the learned potential PET-MAD, 6 runs (56 to 57 atoms): 4 to 4,040 s each on 16 vCPUs (AMD EPYC, Intel Xeon).", "rev-vdW-DF2 relaxation of a slab in VASP, with the learned potential PET-MAD choosing the steps, 12 runs (56 to 57 atoms): 1,280 to 2,167 s each on 16 vCPUs (AMD EPYC, Intel Xeon).", "rev-vdW-DF2 single point on a slab in VASP, with Bader's charges by critic2, 8 runs (56 to 57 atoms): 796 to 1,968 s each on 16 vCPUs (AMD EPYC, Intel Xeon).", "RPBE, BEEF-vdW and r²SCAN+rVV10 single points on a slab in VASP, 6 runs (56 to 57 atoms): 3,167 to 6,163 s each on 16 vCPUs (AMD EPYC, Intel Xeon).", "rev-vdW-DF2 test for spin in VASP (56 atoms): 4,342 s on 16 vCPUs (AMD EPYC).", "rev-vdW-DF2 test for spin, force constants of a guest, and single point without it in VASP, 5 runs (57 atoms): 6,806 to 21,083 s each on 16 vCPUs (AMD EPYC, Intel Xeon).", "rev-vdW-DF2 search for a saddle in VASP, with the learned potential PET-MAD choosing the steps, 5 runs (57 atoms): 1,846 to 3,687 s each on 16 vCPUs (AMD EPYC, Intel Xeon).", "rev-vdW-DF2 relaxations from a saddle's two sides in VASP, with the learned potential PET-MAD choosing the steps, 2 runs (57 atoms): 3,815 to 7,325 s each on 16 vCPUs (AMD EPYC).", "rev-vdW-DF2 relaxation of a molecule, and its single points in four functionals, in VASP, 2 runs (2 to 5 atoms): 132 to 153 s each on 16 vCPUs (AMD EPYC)."]}